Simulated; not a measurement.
{"formula": "Al0.754Ga0.246P", "space_group": "F-43m", "property": "random alloy", "of": {"alloy": "Al1-xGaxP", "x": 0.246}, "method": {"name": "r²SCAN on a special quasirandom cell of 130 atoms, at 0 K and without the entropy of mixing; the gap is HSE06's without spin–orbit coupling, self-consistent on one k-point, plus what a dense mesh adds in the end members, and with degenerate band edges averaged", "program": "The DFT code, and icet 4.0 for the arrangement", "known_error": "In our tests on 14 alloys of tetrahedral semiconductors, the gap (with spin–orbit coupling, where that was calculated) was on average 0.2 eV narrower than the measured one (mostly at low temperature); outside the nitrides the bowing was on average 0.1 eV off, and usually too small; and six alloys' interaction parameters lay on average 0.03 eV from those fitted to phase diagrams, usually above."}, "notes": ["A point with no name holds a band edge of an end member, and in the alloy may lie on a valley's slope.", "The gap with spin–orbit coupling is HSE06's, less the 0.02 eV that the coupling takes from the end members' gaps in r²SCAN, in proportion.", "The distances are means over each shared site's 4 nearest atoms.", "Our list of phases has no other structure of this formula, so none was compared.", "Coordinates of k are in the reciprocal axes of the conventional cell."], "values": {"band_gap_eV": 2.28, "band_gap_with_spin_orbit_eV": 2.26, "gap_type": "indirect", "valence_top_at": "Γ", "conduction_bottom_at": "X", "gaps_to_the_conduction_edge_at_other_points_eV": {"near k = (0.85, 0, 0)": 2.4}, "bowing_at_this_x_eV": 0.06, "end_members_gaps_in_this_structure_eV": {"AlP": 2.29, "GaP": 2.26}, "mixing_energy_meV_per_atom": 2.1, "interaction_parameter_eV_per_shared_site": 0.023, "formation_energy_eV_per_atom": -0.689, "density_g_per_cm3": 2.77, "volume_Å3_per_atom": 20.49, "volume_above_vegards_law_percent": 0.0, "mean_nearest_neighbour_distances_Å": {"Al–P": 2.37, "Ga–P": 2.37}}, "structure": {"cell": {"a": 5.473}, "sites": [[{"Al": 0.754, "Ga": 0.246}, "4a", 0, 0, 0], ["P", "4c", 0.25, 0.25, 0.25]], "relaxed_in": "r²SCAN", "starting_structure": "one between the relaxed AlP and GaP, both begun in the structure of AlP, which is a measured one from the Crystallography Open Database"}, "ground_state": {"method": "r²SCAN", "program": "dft", "energy_above_hull_meV_per_atom": 2}, "notes_on_the_results": {"notes": ["The structure is the supercell's average, in AlP's symmetry, and the atoms lie up to 0.01 Å from its sites. A learned potential took the relaxation's first steps, and DFT finished it.", "The formation energy is relative to fcc Al, α-Ga and black P (measured enthalpies start from red P or else from white P, which lies higher)."]}, "run_times": {"this_property": ["The learned potential PET-MAD, first guess at the structure, which DFT may not use, 2 runs (2 atoms): 10 to 13 s each on 4 vCPUs.", "r²SCAN single point, 6 runs (2 atoms): from 2 s (1,024 k-points) to 10 s (520 k-points) on 4 vCPUs, summing to 27 s.", "r²SCAN relaxation, 2 runs (2 atoms, 6×6×6 k-mesh, 4 steps): 4 to 5 s each on 4 vCPUs (Intel Xeon).", "r²SCAN relaxation (130 atoms, 2×2×2 k-mesh, 4 steps): 8.8 min on 16 vCPUs (Intel Xeon).", "r²SCAN single point with band energies, 9 runs (2 atoms): from 1 s (6×6×6 k-mesh, bands at 27 k-points) to 3 s (65 k-points, bands at 5 k-points) on 4 vCPUs, summing to 22 s.", "r²SCAN single point with band energies (130 atoms, 1 k-point, bands at 7 k-points): 8.9 min on 16 vCPUs (Intel Xeon).", "The learned potential PET-MAD, relaxations of the shaken end members, with the choice of their supercell (130 atoms): 52 s on 4 vCPUs (Intel Xeon).", "HSE06 single point with band energies, 4 runs (2 atoms, bands at 5 k-points): from 15 s (6×6×6 k-mesh) to 75 s (65 k-points) on 16 vCPUs, summing to 2.1 min.", "icet and the learned potential PET-MAD, search for a special quasirandom structure, and its relaxation to start DFT from (130 atoms): 40 s on 4 vCPUs (AMD EPYC).", "r²SCAN+SOC single point with band energies, 2 runs (2 atoms, 65 k-points, bands at 5 k-points): 8 to 9 s each on 4 vCPUs.", "HSE06 single point with unfolded bands (130 atoms, 1 k-point, bands at 3 k-points): 45 min on 16 vCPUs (Intel Xeon).", "Together these used 18 vCPU-hours.", "Its runs, timed or not, include those on its pure end members."]}}